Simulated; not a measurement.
{"material": "amorphous Ta₄₄Al₃₆Hf₁₃Si₇ oxide", "nominal_atomic_percent": {"Al": 11.84, "Hf": 4.28, "O": 67.11, "Si": 2.3, "Ta": 14.47}, "how_its_cells_were_made": "The learned potential PET-MAD-S 1.6 cooled 6 melts of about 99 atoms (starting temperature 4100 to 4500 K) at 90 to 98 K/ps, with its pressure corrected to DFT's, to 45% of their starting temperature, and then to 300 K in a few ps. VASP, in r²SCAN+rVV10 without spin, then relaxed each glass's atoms and volume at 0 K. Springs kept the hot anions from pairing. So fast a quench leaves more disorder than a real glass has, and the composition may really crystallise or unmix.", "cell": "Number 2 of 6. One cell's values scatter about the glass's.", "atoms_in_the_cell": {"Al": 12, "Hf": 4, "O": 67, "Si": 3, "Ta": 14}, "structure": {"method": "A learned potential's quench, last relaxed in r²SCAN+rVV10 by our DFT code.", "cubic_cell_side_angstrom": 10.97, "positions_angstrom": {"Al": [[8.34, 9.19, 6.16], [2.75, 4.83, 6.07], [8.79, 1.98, 1.26], [1.93, 3.93, 2.34], [8.18, 0.19, 10.24], [1.05, 5.75, 10.88], [7.1, 8.6, 1.08], [7.26, 3.36, 4.51], [4.56, 4.65, 3.53], [2.13, 2.89, 10.54], [10.4, 10.7, 8.26], [2.35, 1.77, 5.53]], "Hf": [[3.87, 7.57, 10.24], [4.21, 8.17, 4.72], [8.86, 5.49, 1.56], [8.11, 1.07, 6.63]], "O": [[3.55, 3.44, 2.79], [3.48, 9.22, 0.36], [0.62, 2.52, 9.81], [7.11, 1.88, 3.54], [7.75, 7.27, 2.42], [4.96, 0.8, 2.18], [7.86, 4.75, 3.51], [6.41, 5.0, 8.02], [1.15, 10.45, 8.14], [5.97, 6.95, 4.44], [5.28, 8.25, 9.12], [9.33, 1.58, 10.54], [7.97, 3.2, 6.25], [3.34, 1.55, 6.9], [7.5, 5.79, 6.02], [7.08, 9.9, 2.35], [4.07, 4.78, 7.23], [3.79, 5.68, 4.85], [9.25, 3.63, 1.38], [1.31, 2.28, 2.58], [5.64, 7.57, 0.74], [8.8, 7.93, 5.13], [0.1, 7.77, 9.27], [1.43, 5.24, 3.34], [2.25, 10.57, 2.35], [0.3, 8.03, 6.84], [9.91, 6.1, 3.72], [7.25, 5.39, 0.43], [5.1, 0.24, 10.04], [1.7, 4.27, 0.64], [9.72, 0.96, 2.34], [6.09, 1.3, 5.97], [5.57, 3.19, 10.64], [9.14, 3.66, 8.9], [5.16, 5.39, 2.11], [7.61, 10.46, 5.13], [3.24, 1.86, 0.55], [10.47, 6.29, 0.54], [4.95, 10.64, 7.57], [9.73, 10.09, 9.85], [7.53, 0.47, 8.59], [10.39, 3.46, 4.1], [4.76, 5.65, 10.37], [9.97, 1.44, 8.03], [3.14, 3.56, 9.31], [7.23, 8.91, 7.46], [1.34, 5.86, 6.24], [5.07, 9.85, 4.26], [8.52, 7.91, 0.24], [4.81, 7.38, 6.58], [5.41, 2.38, 8.14], [2.17, 7.03, 0.43], [0.35, 8.94, 1.23], [5.68, 4.13, 4.83], [9.38, 1.33, 5.13], [10.06, 5.0, 6.49], [7.25, 1.22, 0.65], [3.56, 1.32, 4.32], [2.79, 9.1, 5.81], [7.11, 9.76, 10.55], [9.11, 6.31, 8.28], [9.44, 10.28, 6.9], [0.89, 5.39, 9.13], [1.02, 0.8, 4.9], [2.71, 7.81, 8.58], [3.02, 7.94, 3.1], [1.86, 3.47, 5.47]], "Si": [[10.09, 2.39, 9.35], [4.89, 1.22, 7.08], [5.76, 5.91, 0.74]], "Ta": [[0.01, 6.33, 7.79], [6.47, 0.03, 3.69], [4.89, 3.96, 9.02], [1.85, 8.91, 7.37], [7.88, 6.64, 4.17], [2.24, 8.77, 1.64], [8.32, 4.73, 7.53], [0.15, 5.06, 4.69], [5.52, 5.74, 6.2], [6.19, 9.78, 8.73], [10.21, 8.37, 10.78], [10.65, 1.59, 3.86], [5.31, 1.44, 0.35], [3.06, 1.29, 2.58]]}}, "density": {"method": "The volume that VASP's r²SCAN+rVV10 gave after the learned potential's quench.", "known_error": "It was 4% from the measured density (root mean square) in 45 oxide glasses and dense films.", "g_per_cm3": 5.95}, "thermal_conductivity": {"method": "Calculated by the harmonic theory of Allen and Feldman, in r²SCAN+rVV10 without spin, by our plane-wave PAW DFT code. That relaxed the cell's atoms again at its volume, to 0.003 eV/Å, and found its force constants by perturbation theory, at 500 eV and Γ. They were interpolated to 4×4×4 wavevectors, with the long-ranged forces of the Born charges. A mode's diffusivity sums its couplings to the others by the heat flux, and we gave that sum's delta function a Gaussian's standard deviation of 1.2 meV, which is four spacings of the lower half of the modes. The modes have Bose–Einstein statistics, and the structure is frozen at every temperature. Anharmonicity, the long free paths of sound waves, any electrons' heat and a film's interfaces are left out.", "known_error": "It usually reads low, and it failed its check on films. For about 55 bulk oxide glasses at room temperature, it gave a median 0.8 of the measured value, and 0.65 to 1.1 for eight in ten. About a quarter of those were measured as diffusivities, which we multiplied by our own heat capacities. For 19 oxide and nitride films the median was 0.8 too, but that range was 0.5 to 1.6, and it predicted the changes between one laboratory's films no better than assuming none. In–Zn and In–Ga–Zn oxides read 0.45 to 0.75, and no oxide of Hf or Zr could be checked. Other temperatures are nearly unchecked, and the cold values can be much lower still, as Si₃N₄'s was at 100 K.", "at_300_k_w_per_m_k": 0.68, "along_x_y_and_z_at_300_k_w_per_m_k": [0.69, 0.643, 0.707], "by_temperature_w_per_m_k": {"100 K": 0.334, "150 K": 0.463, "200 K": 0.557, "250 K": 0.627, "300 K": 0.68, "400 K": 0.751, "500 K": 0.794, "600 K": 0.821}}, "dielectric_response": {"method": "Perturbation theory in r²SCAN+rVV10 by our DFT code, on a shifted 2×2×2 mesh, with the ions' part from the harmonic modes at Γ. One soft mode can dominate that part in a cell.", "known_error": "These weren't themselves checked against measurements. In 356 oxide cells both constants were a median 2% above those of a method in VASP, whose static constant erred by about 25% against measured oxides. That one was 1.6 to 1.8 times too high for five of nine films with much La or Zr, and only 0.4 to 0.6 of the four highest measured constants, those of Nb₂O₅, SrTa₂O₆, LaLuO₃ and a bismuth borate.", "electronic_dielectric_constant": 3.46, "static_dielectric_constant": 11.2, "mean_born_charges_e": {"Al": 3.02, "Hf": 5.05, "O": -2.12, "Si": 3.56, "Ta": 5.35}}, "run_times": ["r²SCAN+rVV10 relaxation, perturbation theory with a field and Allen–Feldman sums in our DFT code (100 atoms): 561 s on 16 vCPUs (AMD EPYC)."]}